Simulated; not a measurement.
{"what": "One He atom of 25 eV hits bare W(100), along the normal, as an ion from a plasma would", "aimed_at": "point 22 of an evenly scattered sequence", "series": "Other records change one of the energy, the projectile, the angle, the aim and the surface.", "method": "Born–Oppenheimer dynamics on r²SCAN forces from plane-wave PAW DFT in VASP, at a cutoff of 400 eV, with the PAW files W_sv_GW and He_GW, one k-point off Γ, Gaussian smearing of 0.2 eV and no dipole correction. Our script moved the atoms by velocity Verlet, with a varying time step. The slab was relaxed in r²SCAN, to forces of 0.04 eV/Å, and starts at rest, with no thermal or zero-point motion. The He arrives as a neutral atom with 25 eV far from the surface, and stands for an ion that has been neutralised on its way in. The atoms at the slab's back are on weak springs, with friction and a mass of at least 16 daltons, so that they take up the shock as a deep solid would. Atoms over 3.6 Å to the side of the first contact have a weaker friction, which takes up what would have spread sideways, unless the projectile has touched them or they're off their sites. Spin-polarised states are tried as atoms come loose, but only for H and for those with two or more unpaired electrons when free, and not always for fast ones, which can be taken out from 1 Å beyond a bond's length. If a trial's state is lower, and the atom or group that gains the moment is loose, that gets the difference back as motion, having been pulled back by too high a state. Otherwise the difference is lost. Whatever comes clear of the slab is taken out of the cell, and its energy is corrected for the rest of its way by calculating it and the slab apart. The run ends 60 fs after the last atom had 1 eV or was on its way out, or at a limit of time or steps. It goes on for up to 510 fs after the hardest collision while a halogen, or a projectile heavier than He, is driven in and most of the energy is potential, since it may then rebound. If a bond has changed, an atom other than H is over 2 Å from its place, or the slab has gained or lost an atom, it's then relaxed with its back held, which is a sudden quench.", "surface": "The slab was cut from the bulk crystal, with 7 atomic layers. The lowest 2 are held at the bulk's places. The cell is narrower than the usual one, in which the electrons converged too slowly. That should matter little, since He of this energy hardly moves W. For this impact it was thickened by 1.6 Å of its crystal. The cell is W₆₄, over 80 Å², and 11.1 Å thick. Here only 8 atoms count as its back, and the rest are free. In r²SCAN its top layer relaxed into the c(2×2) zigzag, with its atoms 0.28 Å to either side of their ideal places.", "known_errors": "This is one trajectory, and no yield or mean. The first collision changes smoothly with the aim and the energy, but what leaves and what damage stays can change wholly with a shift of a few tenths of an Å, as a real surface's vibrations would bring. The surface is undamaged, where one under a plasma is soon disordered. The electrons stay in their ground state, so an ion's neutralisation energy and any heating of the electrons are left out. Along the part of its path that lies no more than 1 Å outside the slab, Lindhard and Scharff's formula puts the projectile's loss to them at 0.2 eV (under 1% of its energy), which is only a rough guide for so slow an atom. The usual cells' sizes and frictions were tested with the learned potential NEP89 and a ZBL repulsion, on 780 impacts of Ar at 25 to 75 eV on 13 surfaces, against cells of about 800 to 1,500 atoms, which for the amorphous ones were wider but no deeper. The projectile's fate was the same in 97%, and the energy that it kept differed by a mean 0.4% of the impact's. Where either cell lost an atom off its top, both lost as many in about 70%. The counts of broken bonds differed by 28% of their mean. In r²SCAN this method passed our check against measured scattering and trapping of noble gases on Pt and W, which doesn't test damage or sputtering. For Xe of 4 to 14 eV on Pt(111), the 89 of 96 trajectories that left at the measured angles lost a mean 47% of their energy, against 53% measured at 800 K (Rettner, Barker and Bethune, Phys. Rev. Lett. 67, 2183 (1991), read off a later replot). Their mean error was 11% of the loss, and 34% of its larger changes, of which 94% had the right sign. That met the mark that we had set beforehand. Of He atoms of 8, 15 and 25 eV on W(100), in a narrower cell of 64 atoms with the c(2×2) reconstruction, 0 of 32, 4 of 32, 9 of 32 weren't reflected, which a thin slab and a short run overstate, against 1%, 6%, 20% measured (van Gorkum and Kornelsen, Radiat. Eff. 52, 25 (1980)). That met the mark that we had set beforehand.", "doubts": ["Some of these results are doubtful; see the notes after them."], "depths": "Depths count down from the host's top, which is the highest atom of its own elements in the slab at rest, outside any loose molecule, and are negative above that. Bonds are judged by distance.", "first_atoms_near_the_line_of_flight_in_r²SCAN": [{"atom": "W", "depth_Å": 0.0, "off_the_line_by_Å": 0.46, "bonded_to": "9 W", "its_shortest_bond_Å": 2.49, "Bader_charge_e": -0.11}, {"atom": "W", "depth_Å": 1.5, "off_the_line_by_Å": 1.8, "bonded_to": "13 W", "its_shortest_bond_Å": 2.49, "Bader_charge_e": 0.07}, {"atom": "W", "depth_Å": 3.1, "off_the_line_by_Å": 0.55, "bonded_to": "14 W", "its_shortest_bond_Å": 2.72, "Bader_charge_e": 0.02}, {"atom": "W", "depth_Å": 4.66, "off_the_line_by_Å": 1.78, "bonded_to": "14 W", "its_shortest_bond_Å": 2.71, "Bader_charge_e": 0.03}], "outcome_in_r²SCAN": "The He is reflected, and keeps 23.66 eV (94.6% of its energy). Nothing else leaves within 90 fs. No bond is left broken or new.", "the_trajectory_in_r²SCAN": {"fs": 90, "steps": 86, "the_projectile's_greatest_depth_Å": -0.85, "its_closest_approaches_Å": {"W": 1.02}, "what_came_clear": [{"what": "He", "through": "the top", "clear_after_fs": 27, "kinetic_energy_far_away_eV": 23.66, "degrees_from_the_normal": 58, "turned_by_degrees": 122, "cost_of_the_rest_of_its_way_when_taken_out_eV": -0.01}], "greatest_kinetic_energy_of_one_of_the_slab's_atoms_eV": {"W": {"in_the_trajectory": 1.39, "from_a_head-on_collision_of_two_free_atoms": 2.09}}, "where_the_energy_is_at_the_end_eV": {"the_motion_of_all_that_left": 23.66, "the_motion_of_all_that_stayed": 0.53, "potential_energy": 0.93, "taken_up_by_friction": 0.02, "lost_by_the_total's_error": -0.14}, "some_steps": {"columns": ["fs", "the projectile's depth, Å", "its kinetic energy, eV", "its nearest atom, Å", "the slab's kinetic energy, eV", "the potential energy, eV"], "rows": [[0.4, -3.47, 24.98, "W 3.50", 0.0, 0.02], [2.2, -2.82, 24.91, "W 2.86", 0.0, 0.09], [4.1, -2.17, 24.76, "W 2.22", 0.0, 0.24], [6.0, -1.52, 23.53, "W 1.59", 0.0, 1.44], [8.5, -0.87, 4.43, "W 1.02", 0.32, 20.49], [11.0, -1.05, 21.03, "W 1.55", 1.35, 2.67], [13.0, -1.37, 22.46, "W 2.21", 1.39, 1.24], [16.9, -2.02, 23.21, "W 2.63", 1.37, 0.51], [20.8, -2.7, 23.56, "W 2.76", 1.31, 0.24], [22.7, -3.04, 23.61, "W 3.05", 1.26, 0.23], [26.6, -3.73, 23.64, "W 3.89", 1.16, 0.29], [72.3, null, null, null, 0.52, 0.95]]}}, "the_hardest_collision": {"about": "The step with the greatest force on the projectile, before anything had left. Its potential energy counts from the slab at rest and the projectile far away, and is a single point in each method on r²SCAN's structures. ", "fs": 8.5, "depth_Å": -0.87, "nearest_atom": "W", "distance_Å": 1.02, "r²SCAN_force_eV_per_Å": 94.8, "the_projectile's_kinetic_energy_eV": 4.43, "potential_energy_eV": {"r²SCAN": 20.48, "r²SCAN+rVV10": 20.45, "PBEsol": 20.02, "RPBE": 20.87}, "the_methods'_spread": "0.85 eV, which is 3% of the impact's energy"}, "starting_structure": {"about": "36 atoms at and beneath the first contact, relaxed in r²SCAN. All places are in Cartesian Å, with x and y from the aim, and z from the host's top. The line of flight crosses x = y = 0 at z = 2.00.", "cell": [[0.0, 8.942, 0.0], [-8.942, -4.471, 0.0], [0.0, 0.0, 25.1]], "atoms": ["W 0.45 -0.02 0.00", "W -1.75 1.66 0.00", "W 2.72 1.66 0.00", "W -1.75 -2.82 0.00", "W 2.72 -2.81 0.00", "W -4.01 -0.02 0.00", "W 0.46 4.45 0.00", "W 4.93 -0.02 0.00", "W -1.76 -0.34 -1.50", "W 0.47 1.97 -1.50", "W 0.47 -2.50 -1.50", "W 2.71 -0.34 -1.50", "W -4.00 1.98 -1.50", "W -1.76 4.13 -1.50", "W -4.00 -2.49 -1.50", "W 2.71 4.13 -1.50", "W 0.47 -0.28 -3.10", "W -1.76 1.92 -3.10", "W -1.76 -2.55 -3.10", "W 2.71 1.92 -3.10", "W 2.71 -2.55 -3.10", "W -4.00 -0.28 -3.10", "W 0.47 4.19 -3.10", "W 4.94 -0.28 -3.10", "W -1.76 -0.30 -4.66", "W 0.47 1.94 -4.66", "W 0.47 -2.53 -4.66", "W 2.71 -0.29 -4.66", "W -4.00 1.94 -4.66", "W -1.76 4.17 -4.66", "W -4.00 -2.53 -4.66", "W 2.71 4.18 -4.66", "W 0.48 -0.29 -6.27", "W -1.76 1.94 -6.27", "W -1.76 -2.53 -6.27", "W 2.72 1.94 -6.27"]}, "notes_on_the_results": {"doubts": ["The total energy's final error, of 0.14 eV (under 1% of the impact's energy), is over a tenth of the little that the projectile lost."]}, "run_times": ["r²SCAN relaxation in VASP, 3 runs (64 atoms): 2,251 to 3,655 s each on 32 vCPUs (AMD EPYC).", "single points of a free atom or molecule in VASP, in several spin states (r²SCAN) (1 atoms): 33 s on 16 vCPUs (AMD EPYC).", "a leg of a r²SCAN trajectory in VASP (65 atoms): 9,314 s on 32 vCPUs (Intel Xeon).", "single points in VASP (r²SCAN, r²SCAN+rVV10, PBEsol, RPBE), 2 runs (64 to 65 atoms): 1,292 to 1,484 s each on 32 vCPUs (AMD EPYC, Intel Xeon).", "single points of a free atom or molecule in VASP, in several spin states (r²SCAN, r²SCAN+rVV10, PBEsol, RPBE) (1 atoms): 79 s on 16 vCPUs (AMD EPYC).", "r²SCAN single point in VASP, with Bader's charges by critic2 (64 atoms): 726 s on 32 vCPUs (Intel Xeon)."]}